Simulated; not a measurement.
{"formula": "KSrMoF6", "space_group": "P-31c", "property": "magnetic ground state among collinear orders", "method": {"name": "r²SCAN+U (U = 2.7 eV on Mo)", "program": "dft", "known_error": "On oxides and halides with a U in our tests, it told rightly whether a magnet has a net moment or is an antiferromagnet in 158 of 184, missed measured ordered moments by 0.3 μB on average, and gave an order to 10 of 11 that really have none. Its competing phases and elements may have used any of our builds. Put on one zero, their energies agreed within 0.13 meV per atom in nine of ten, but about one magnetic run in fifty ended in another state."}, "notes": ["The moments are spins alone, and a site's is that within a sphere whose radius is about 0.4 of its atom's shortest bond. That holds only a third to three quarters of a 4d or 5d ion's spin.", "The gap in r²SCAN+U may be too narrow, but a U on Mo or W can also open a gap in a crystal that is really a metal."], "caution": "Some of these results are doubtful; see the notes after them.", "structure": {"cell": {"a": 6.181, "c": 9.786}, "sites": [["K", "2b", 0, 0, 0], ["Sr", "2c", "1/3", "2/3", 0.25], ["Mo", "2d", "2/3", "1/3", 0.25], ["F", "12i", 0.0425, 0.3854, 0.6396]], "relaxed_in": "r²SCAN+U (U = 2.7 eV on Mo)", "starting_structure": "a calculated one from the Alexandria database"}, "values": {"magnetic_order": "ferromagnetic", "kind_of_order_is_decided_in_this_method": false, "net_moment_μB_per_formula_unit": 3.0, "magnetisation_T": 0.22, "site_moments_μB": {"Mo": 1.76, "F": 0.03}, "list_of_orders": [{"order": "parallel spins", "energy_meV_per_magnetic_atom": 0}, {"order": "spins opposed in half of the Mo–Mo pairs at 6.06 Å and none at 6.18 Å", "energy_meV_per_magnetic_atom": 0.0}, {"order": "spins opposed in all of the Mo–Mo pairs at 6.06 Å and none at 6.18 Å", "energy_meV_per_magnetic_atom": 0.1}, {"order": "spins opposed in 1/3 of the Mo–Mo pairs at 6.06 Å and 2/3 at 6.18 Å", "energy_meV_per_magnetic_atom": 0.1}]}, "ground_state": {"method": "r²SCAN+U", "program": "dft", "energy_above_hull_meV_per_atom": 54}, "notes_on_the_results": {"notes": ["By their coarse meshes of k-points, the list's energies can be several meV off.", "The lowest orders that were compared lie within 1 meV per magnetic atom of each other, so in this method the crystal would order only below about 10 K, if at all, unless other pairs of spins couple more strongly.", "The magnetic order is undecided, since the lowest states are too close to rank with confidence. One of them has opposed spins and no net moment, and the values are for another.", "This is the lowest state found from seven collinear starts. The list's distances and energies, per Mo, are from rougher runs with fewer k-points, on the structure relaxed from parallel spins. The gap depends on the order: in r²SCAN+U and on the same k-points, another state, with opposed spins and no net moment, has a gap that is 0.11 eV wider. The list leaves out further states, from +0.1 up."]}}